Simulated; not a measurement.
{"formula": "RbCmS4", "space_group": "P4/nbm", "property": "electric field gradients and quadrupole couplings", "method": {"name": "r²SCAN+rVV10", "program": "dft", "known_error": "In our tests on 74 crystals, none a known magnet or with a U, 83 quadrupole couplings lay typically 10% from the measured ones, but small ones can be far off, and in four salts with nearly degenerate d orbitals Fe's Mössbauer splittings were mostly 1.6 to 3 times too large."}, "notes": ["The gradients are for atoms at rest. Vzz is the tensor's principal value of largest size. A coupling is the size of eQVzz/h, for the isotope's tabulated quadrupole moment Q (Stone, IAEA, INDC(NDS)-0833, 2021).", "Spin–orbit coupling is left out, which can move the gradients at and beside Cm. In our tests it moved some heavy elements' by next to nothing, and Bi's in Bi₂Se₃ by over half.", "The gradients are those of the magnetic state, whose order, uneven filling of the orbitals or slight distortion can give a site a gradient or an asymmetry that the structure's symmetry forbids. Where it makes a site's atoms differ, the largest is given. An NQR line leaves out the hyperfine field of that order, which would split it.", "The remaining notes are on the crystal's structure and ground state.", "Nearly all the compounds of Cm from which the hull is built are copies of like elements' compounds, so a missing competing phase is likelier than usual.", "The gap in r²SCAN+rVV10 is typically 20 to 30% too narrow, by our tests.", "r²SCAN+rVV10 can choose the wrong magnetic order, or give one to a crystal that really has none."], "values": {"sites": {"Rb": {"Vzz_1e21_V_per_m2": -4.46, "asymmetry": 0.0, "Vzz_axis": "along c", "isotope": "87Rb", "quadrupole_coupling_size_MHz": 14.4, "highest_NQR_line_MHz": 7.2}, "Cm": {"Vzz_1e21_V_per_m2": null}, "S": {"Vzz_1e21_V_per_m2": 25.6, "asymmetry": 0.05, "isotope": "33S", "quadrupole_coupling_size_MHz": 43.0, "highest_NQR_line_MHz": 21.5}}}, "structure": {"origin_choice": 2, "cell": {"a": 5.997, "c": 8.214}, "sites": [["Rb", "2a", 0.25, 0.25, 0], ["Cm", "2b", 0.25, 0.25, 0.5], ["S", "8m", 0.1259, 0.8741, 0.2985]], "relaxed_in": "r²SCAN+rVV10", "starting_structure": "a guess, made by putting other elements into another crystal's structure, with its cell estimated from like compounds, by learned potentials and a fit to DFT's volumes"}, "ground_state": {"method": "r²SCAN+rVV10", "program": "dft", "energy_above_hull_meV_per_atom": 2, "magnetic_order": "antiferromagnetic"}, "notes_on_the_results": {"notes": ["In 10²¹ V/m², Vzz comes out as +6.93 (asymmetry 0.00) at Cm. That isn't given as a value, since the f shell may be partly filled, and this calculation can't be relied on for which of its orbitals are filled."]}, "run_times": {"this_property": ["r²SCAN+rVV10 single point with electric field gradients (12 atoms, 150 k-points, spin-polarised): 28 s on 16 vCPUs (Intel Xeon)."]}}